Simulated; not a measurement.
{"formula": "W3Rh2Ir3", "space_group": "Immm", "property": "Bader charges", "method": {"name": "r²SCAN, with Bader's analysis of the density", "program": "our DFT code", "known_error": "In our tests on over 100 crystals, our DFT code's and VASP's mean charges of an element differed by 0.01 e in the median, and by about 0.3 e at most, in perchlorates, where our DFT code's match a calculation with all the electrons."}, "notes": ["Sites are numbered by element in the order of the structure's list, and are given only where an element's atoms differ by 0.05 e or more.", "A Bader charge is not an oxidation state: in a salt it's usually smaller, and in an alloy it also counts how the atoms share the space.", "Our own script averages the atoms' charges, and gives any maximum of the density on a bond between two like atoms of a non-metal or metalloid to those atoms.", "Electrons between the atoms, as in an electride, count as an atom's unless the density has a maximum there.", "The values leave out spin–orbit coupling."], "values": {"mean_charges_e": {"W": 1.0, "Rh": -0.33, "Ir": -0.78}, "charges_of_unlike_sites_e": {"W1": 0.91, "W2": 1.05, "Ir1": -0.83, "Ir2": -0.76}, "mean_basin_volumes_Å3": {"W": 13.0, "Rh": 14.3, "Ir": 16.4}}, "structure": {"cell": {"a": 3.871, "b": 3.891, "c": 15.498}, "sites": [["W", "2a", 0, 0, 0], ["W", "4j", 0.5, 0, 0.3719], ["Rh", "4i", 0, 0, 0.2519], ["Ir", "2c", 0.5, 0.5, 0], ["Ir", "4j", 0.5, 0, 0.1235]], "relaxed_in": "r²SCAN", "starting_structure": "a calculated one from the Alexandria database"}, "ground_state": {"method": "r²SCAN", "program": "our DFT code", "energy_above_hull_meV_per_atom": 58, "magnetic_order": "none"}, "run_times": {"this_property": ["Our DFT code, r²SCAN single point with Bader charges (8 atoms, 800 k-points): 36 s on 4 vCPUs (AMD EPYC)."]}}